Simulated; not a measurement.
{"formula": "Hf2PdSi2", "space_group": "C2/m", "property": "band gap", "method": {"name": "HSE06, without phonons or spin–orbit coupling", "program": "dft", "known_error": "In our tests HSE06 closed several narrow gaps, of up to 0.3 eV, and an optical one of 0.75 eV. A zero can also be false where the real crystal has a lower symmetry."}, "values": {"band_gap_eV": 0.0}, "structure": {"cell": {"a": 10.195, "b": 3.911, "c": 9.43, "beta": 118.28}, "sites": [["Hf", "4i", 0.0125, 0, 0.1849], ["Hf", "4i", 0.191, 0, 0.5993], ["Pd", "4i", 0.282, 0, 0.1365], ["Si", "4i", 0.3701, 0, 0.931], ["Si", "4i", 0.4766, 0, 0.6131]], "relaxed_in": "r²SCAN", "starting_structure": "a calculated one from the Alexandria database"}, "ground_state": {"method": "r²SCAN", "program": "dft", "energy_above_hull_meV_per_atom": 41, "band_gap_eV": 0.0, "band_gap_with_spin_orbit_eV": 0.0, "magnetic_order": "none"}, "run_times": {"this_property": ["HSE06 single point with band energies (10 atoms, 108 k-points, bands at 10 k-points): 65 s on 16 vCPUs (Intel Xeon)."]}}